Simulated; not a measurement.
{"formula": "Ca3GeTe4", "space_group": "Pmn2_1", "property": "refractive index and optical absorption", "method": {"name": "r²SCAN+rVV10 by independent particles, moved to HSE06's gap, without excitons, local fields, phonons or spin–orbit coupling", "program": "dft", "known_error": "In our tests on 54 crystals with direct gaps over 1.2 eV, it missed the refractive index measured below the gap by 3% on average, while Abbe numbers were about a quarter too high, and absorption near the edge was often only half the measured."}, "notes": ["If p, d or f levels of Te form a band edge, spin–orbit coupling mixes them, which can shrink the spread between polarisations.", "The onsets share the error of HSE06's gap. In our tests on 150 semiconductors to which it gave 1 to 4 eV, HSE06 missed the measured gap by 0.3 eV on average, and was up to about 1 eV too narrow in ionic ones.", "Coordinates of k are in the reciprocal axes of the conventional cell.", "The remaining notes are on the crystal's structure and ground state.", "The gap in r²SCAN+rVV10 is typically 20 to 30% too narrow, by our tests.", "With spin–orbit coupling a gap in r²SCAN+rVV10 is usually too narrow, so it needn't be nearer the real one than the gap without."], "caution": "Some of these results are doubtful; see the notes after them.", "values": {"refractive_index_at_long_wavelengths": 2.86, "electronic_permittivity": 8.2, "refractive_index_at_589_nm": 3.51, "refractive_index_at_589_nm_by_polarisation": {"along a": 3.26, "along b": 3.64, "along c": 3.63}, "birefringence_at_long_wavelengths": 0.01, "birefringence_at_589_nm": 0.379, "abbe_number": null, "onset_of_direct_absorption_at_1_per_μm_eV": 2.03, "onset_above_band_gap_eV": 0.0, "onset_of_direct_absorption_at_10_per_μm_eV": 2.47, "direct_absorption_at_589_nm_per_μm": 4.7, "efficiency_of_an_ideal_solar_cell_0.5_μm_thick_by_direct_absorption_percent": 21.9}, "structure": {"cell": {"a": 12.582, "b": 6.309, "c": 6.31}, "sites": [["Ca", "2a", 0, 0.2454, 0], ["Ca", "4b", 0.25, 0.2491, 0.4967], ["Ge", "2a", 0, 0.7849, 0.5355], ["Te", "2a", 0, 0.2264, 0.5021], ["Te", "2a", 0, 0.7479, 0.977], ["Te", "4b", 0.2441, 0.7497, 0.4975]], "relaxed_in": "r²SCAN+rVV10", "starting_structure": "a calculated one from the Alexandria database"}, "ground_state": {"method": "r²SCAN+rVV10", "program": "dft", "energy_above_hull_meV_per_atom": 38, "magnetic_order": "none"}, "notes_on_the_results": {"notes": ["Every transition is moved up by 0.28 eV, which makes the least direct gap 2.03 eV, as in HSE06. That is also its band gap.", "The transition across r²SCAN+rVV10's least direct gap, at the zone-boundary point k = (0, 0.5, 0.5), is allowed: its Kane energy 2|p|²/m is 2.75 eV, as a mean over polarisations (0.00 along a, 4.1 along b and 4.2 along c). Several states lie at each end, and the Kane energy is summed over those at one end.", "Some polarisation reaches 1 per μm at 2.03 eV, and at 2.74 eV all of them do, a spread of 0.71 eV. By axis, it is first reached at 2.74 eV along a, 2.03 eV along b and 2.03 eV along c.", "Up to 9 eV, the mean ε₂, smoothed by 0.1 eV, has peaks of 7.2 at 2.7 eV and 14 at 4.0 eV.", "Light of 589 nm lies above the direct gap, so the index there is the real part of a complex one, which we haven't tested and which can change fast with the wavelength. The mean index rises by 0.6355 from 656 to 486 nm, for an Abbe number of 3.9, which doesn't count, since the crystal absorbs at or near those wavelengths.", "Sunlight (AM1.5G) offers 13.9 mA/cm² above the band gap of 2.03 eV, of which a film 500 nm thick on a mirror, with no reflection at its front, absorbs 13.7. With only the radiative loss of a perfect absorber with that gap, a film's efficiency would be 21.9%.", "Spin–orbit coupling, which is left out, narrows the band gap by 0.16 eV, but hardly changes the least direct one."]}, "run_times": {"this_property": ["HSE06 single point with band energies (16 atoms, 18 k-points, bands at 6 k-points): 33 s on 16 vCPUs (AMD EPYC).", "r²SCAN+rVV10 single point with independent-particle optics (16 atoms, 48 k-points, 24-point k-mesh for the optics, 225 bands, k·p interpolation between the k-points): 3.1 min on 4 vCPUs (Intel Xeon).", "r²SCAN+rVV10 single point with independent-particle optics (16 atoms, 48 k-points, 1 k-point for the optics, 61 empty bands): 86 s on 4 vCPUs (Intel Xeon).", "Together these used 27 vCPU-minutes."]}}